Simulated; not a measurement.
{"formula": "AgCdGaTe3", "space_group": "Cm", "property": "lattice thermal conductivity", "of": {"temperature_K": 600}, "method": {"name": "the phonons' Boltzmann equation with three-phonon, four-phonon and isotope scattering, and wave-like tunnelling between branches, on forces from r²SCAN+rVV10", "program": "The DFT code, phono3py 4.13 and FourPhonon 1.3, with our own scripts for the force constants", "known_error": "In our tests near 300 K, some in PBEsol, crystals that were too anharmonic for this method or had imaginary modes came out at 0.3 to 4 times the measured value."}, "notes": ["The crystal is taken as perfectly ordered, and any mixing of its elements on one kind of site, as in a solid solution, would usually lower the conductivity, and greatly if their masses differ widely.", "An element's sites are numbered in the order in which the structure lists them.", "Wavevectors q are in the reciprocal axes of the conventional cell.", "The values leave out spin–orbit coupling.", "The remaining notes are on the crystal's structure and ground state.", "The ground state's two gaps alone don't show whether spin–orbit coupling has inverted the bands.", "r²SCAN+rVV10 puts Cu's and Ag's filled d levels too high, so such a compound's gap is typically 0.6 to 1.1 eV too narrow, and can close.", "With spin–orbit coupling a gap in r²SCAN+rVV10 is usually too narrow, unless the bands are inverted, so it needn't be nearer the real one than the gap without."], "caution": "Some of these results are doubtful; see the notes after them.", "values": {"conductivity_W_per_m_K": null}, "structure": {"cell": {"a": 14.825, "b": 4.427, "c": 6.43, "beta": 115.76}, "sites": [["Ag", "2a", 0, 0, 0], ["Cd", "2a", 0.3273, 0, 0.3238], ["Ga", "2a", 0.6592, 0, 0.6402], ["Te", "2a", 0.1593, 0, 0.8831], ["Te", "2a", 0.5006, 0, 0.2534], ["Te", "2a", 0.8247, 0, 0.59]], "relaxed_in": "r²SCAN+rVV10", "starting_structure": "a calculated one, made by putting other elements into a structure from the Materials Project or the Crystallography Open Database and relaxing it with the learned potential PET-OMat"}, "ground_state": {"method": "r²SCAN+rVV10", "program": "dft", "energy_above_hull_meV_per_atom": 22, "magnetic_order": "none"}, "notes_on_the_results": {"notes": ["The conductivity isn't settled, since in displacements as large as thermal motion's at 600 K the cubic forces are 32.7% of the harmonic ones, and we trust force constants of the lattice at rest only up to 30%. The fitted force constants give no imaginary phonon.", "Its phonons' widths are on average 8.6% of their frequencies, where we trust this perturbation theory only up to 8%. Without four-phonon scattering, whose calculated rates are unsure once they are so high, the mean width would be 5.1%. The solution itself came to 0.71 W/(m K), as a mean over directions. That and the figures below may be far off, and count as no values. In our tests, crystals that were too anharmonic mostly came out at 0.4 to 0.9 times their measured conductivities, but CuI at 4 times. The force constants were fitted to the forces in 244 randomly displaced supercells, without the long-range forces of Born charges, for which the crystal's gap in r²SCAN+rVV10 is too narrow.", "By direction, the solution came to 0.64 W/(m K) along a, 0.84 along b and 0.66 along c, and its principal values are 0.63, 0.66 and 0.84. The lowest lies 18° from the normal to b and c.", "The heat capacity is 1.30 MJ/(m³ K). In displacements as large as classical thermal motion's, the cubic forces are 33% of the harmonic ones. The strongest bonds set that figure, which says little of a loosely held atom. Over all the modes, most of which carry little heat, the phonons' widths are on average 8.6% of their frequencies, and would be 5.1% without four-phonon scattering. Four-phonon collisions make 43% of the scattering of those that carry the heat.", "Half of the heat is carried by phonons below 22 cm⁻¹, and nine tenths below 79, in a spectrum that reaches 230. Half is carried by free paths of over 16 nm, in modes that hold 0.64% of the heat capacity. Half is carried by phonons that are faster than 1.6 km/s, and half by those that live longer than 8.1 ps. These medians follow whichever modes still carry the heat, so more scattering can raise them.", "By frequency, in steps of 10 cm⁻¹ from zero, the shares of the heat are 17, 29, 14, 11, 7, 6, 4, 4, 3 and 2%, with 4% above 100. By branch, counted from the lowest at each wavevector, the first 6 carry 24, 26, 13, 10, 4 and 5%, and the other 12 together 18%.", "These are the 8 modes with the largest shares of the heat on this mesh of 2,210 wavevectors, each with its number of equivalent wavevectors, its frequency, speed and lifetime, and their joint share: branch 3 at q = (1/5, 0, 0), ×2, 17 cm⁻¹, 3.4 km/s, 45 ps, 3.1%; branch 2 at q = (0, 1/17, 0), ×2, 8 cm⁻¹, 1.9 km/s, 140 ps, 3.0%; branch 1 at q = (2/13, 0, −1/13), ×2, 7 cm⁻¹, 1.8 km/s, 140 ps, 2.5%; branch 3 at q = (2/13, 0, −1/13), ×2, 15 cm⁻¹, 3.4 km/s, 35 ps, 2.3%; branch 2 at q = (1/5, 0, 0), ×2, 9 cm⁻¹, 1.8 km/s, 80 ps, 1.7%; branch 2 at q = (2/13, 0, −1/13), ×2, 7 cm⁻¹, 1.7 km/s, 100 ps, 1.6%; branch 2 at q = (2/13, 1/17, −1/13), ×4, 10 cm⁻¹, 1.7 km/s, 52 ps, 1.6%; branch 2 at q = (3/65, 0, 1/13), ×2, 8 cm⁻¹, 1.6 km/s, 99 ps, 1.6%. The modes nearest Γ also stand for the longer waves that the mesh misses, so their shares, and those of the lowest frequencies, depend on the mesh. The four-phonon rates are sampled at random, so the lifetime and share of a mode that is scattered mostly that way can be far off.", "It would be 87% higher without four-phonon scattering, the same with one isotope of each element, and 1% lower by relaxation times, which treat every collision as resisting the flow. The rise without four-phonon scattering is more than those collisions' share suggests, partly since it rests on modes with little other scattering, which are sampled coarsely. Tunnelling between modes gives 15% of it, or 0.11 W/(m K), which is left out of the shares of the heat above. Our own correction for the longest sound waves, which phono3py's mesh samples poorly, gives 11% of the conductivity. In grains of 100 nm, whose walls scatter every phonon, it is 0.55 W/(m K), or 77% as much. Of the heat in those grains, tunnelling aside, half is carried below 31 cm⁻¹ and nine tenths below 86, and the lowest three branches carry 52%. With the bulk crystal's tunnelling, the conductivity within such a grain is 0.48 W/(m K) along a, 0.69 along b and 0.49 along c. Tunnelling isn't calculated again for the mean values without four-phonon scattering, with one isotope of each element and in grains, but is held at 0.11 W/(m K).", "By the fitted force constants, the lowest optical mode at Γ is 24 cm⁻¹, moving the atoms mostly along b, with 44% of its kinetic energy on Te (25% on Te2 and 17% on Te3), 34% on Ag and 21% on Cd; and the lowest mode of the waves that double the cell, at the zone-boundary point q = (1, 0, 0), is 17 cm⁻¹, moving the atoms mostly along b, with 48% of its kinetic energy on Te (30% on Te2 and 12% on Te3), 35% on Ag and 14% on Cd. Under 40 cm⁻¹ the fit can be off by tens of cm⁻¹, and can hide a weak instability.", "At 600 K its phonons are strongly damped. Heat then also shifts their frequencies, which is left out, and can change the value by a third or more.", "A separate calculation of its harmonic spectrum, by frozen waves, found no imaginary mode at its own wavevectors."]}, "run_times": {"this_property": ["Drawing of randomly displaced supercells: 1 s on 4 vCPUs (AMD EPYC).", "r²SCAN+rVV10 single point, 248 runs: from 9 s (18 atoms, 24 k-points) to 65 s (30 atoms, 24 k-points) on 16 vCPUs, summing to 1.7 h.", "phono3py and FourPhonon, phonon Boltzmann transport with three-phonon scattering and randomly sampled four-phonon processes, after a fit of force constants to given forces (6 atoms, 2,210 three-phonon q-points): 7.1 min on 16 vCPUs (Intel Xeon).", "Together these used 28 vCPU-hours."]}}